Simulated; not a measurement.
{"formula": "Li2Ba2UO6", "space_group": "R-3m", "property": "electric field gradients and quadrupole couplings", "method": {"name": "r²SCAN", "program": "dft", "known_error": "In our tests on 74 crystals, 83 quadrupole couplings of various elements lay typically 10% from the measured ones, and within 25% four times in five, though small ones can be far off."}, "notes": ["The gradients are for atoms at rest. Vzz is the tensor's principal value of largest size. A coupling is the size of eQVzz/h, for the isotope's tabulated quadrupole moment Q (Stone, IAEA, INDC(NDS)-0833, 2021). The gradients are calculated with harder PAW data than usual, which can change the gradients at elements other than U by about a tenth.", "Spin–orbit coupling is left out, which can move the gradients at and beside U. In our tests it moved some heavy elements' by next to nothing, and Bi's in Bi₂Se₃ by over half.", "The remaining notes are on the crystal's structure and ground state.", "Where empty 5f levels set the gap, that in r²SCAN can be far narrower than a hybrid functional's, and we haven't tested it against measurement.", "With spin–orbit coupling a gap in r²SCAN is usually too narrow, so it needn't be nearer the real one than the gap without."], "structure": {"cell": {"a": 5.937, "c": 16.151}, "sites": [["Li", "6c", 0, 0, 0.425], ["Ba", "6c", 0, 0, 0.225], ["U", "3a", 0, 0, 0], ["O", "18h", 0.1584, 0.8416, 0.0801]], "relaxed_in": "r²SCAN", "starting_structure": "a calculated one from the Alexandria database"}, "values": {"sites": {"Li": {"Vzz_1e21_V_per_m2": 0.47, "asymmetry": 0.0, "isotope": "7Li", "quadrupole_coupling_size_MHz": 0.455, "highest_NQR_line_MHz": 0.227}, "Ba": {"Vzz_1e21_V_per_m2": 5.58, "asymmetry": 0.0, "isotope": "137Ba", "quadrupole_coupling_size_MHz": 31.8, "highest_NQR_line_MHz": 15.9}, "U": {"Vzz_1e21_V_per_m2": -46.0, "asymmetry": 0.0, "Vzz_axis": "along c"}, "O": {"Vzz_1e21_V_per_m2": -0.9, "asymmetry": 0.49, "isotope": "17O", "quadrupole_coupling_size_MHz": 0.559, "highest_NQR_line_MHz": 0.161}}}, "ground_state": {"method": "r²SCAN", "program": "dft", "energy_above_hull_meV_per_atom": 35, "magnetic_order": "none"}, "run_times": {"this_property": ["r²SCAN single point with electric field gradients (11 atoms, 245 k-points, 800 eV cutoff): 29 s on 4 vCPUs (Intel Xeon)."]}}